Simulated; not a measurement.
{"formula": "Ba2NdAlO5", "space_group": "P2_1", "property": "Pockels effect", "method": {"name": "r²SCAN perturbation theory for χ⁽²⁾, the Raman tensors, the Born charges and the vibrations at Γ, in a clamped cell at 0 K and at low optical frequency", "program": "Our DFT code, with our own scripts for combining those by Veithen, Gonze and Ghosez's formula", "known_error": "In our tests on ten bulk crystals with gaps over 1.5 eV in r²SCAN, a main entry was typically 16% from the measured one and 0.6 to 1.3 times it, but three or four times off against films of AlN and GaN, and other entries were rougher."}, "notes": ["r is in Voigt's notation, with x along a, y along b and z normal to both. Symmetry gives the entries that aren't listed, and all change sign in the inverted crystal.", "Each largest value is over all polarisations of the light and directions of the field. The field's sense, which isn't given, is the one that makes r positive, and its parts' signs follow that.", "A field E changes the refractive index n by −n³rE/2.", "The electrons' and the ions' parts are given for the six largest entries only.", "The tests that give the known error had no compound of Nd.", "The remaining notes are on the crystal's structure and ground state.", "Nd is calculated as trivalent, with its 4f electrons held in the core, so their moment and levels are left out. Its PAW file is pslibrary's, regenerated with an added f projector that was set by agreement with VASP.", "The gap in r²SCAN is usually too narrow, but the 4f levels that are left out, above all Pr's and Tb's, can really lie inside a wide gap, and make the real one narrower still."], "structure": {"cell": {"a": 7.371, "b": 6.145, "c": 7.567, "beta": 118.19}, "sites": [["Ba", "2a", 0.1379, 0, 0.3967], ["Ba", "2a", 0.2984, 0.5027, 0.1448], ["Nd", "2a", 0.4048, 0.4981, 0.6703], ["Al", "2a", 0.17, 0.9837, 0.8349], ["O", "2a", 0.0904, 0.5221, 0.3501], ["O", "2a", 0.2193, 0.016, 0.0862], ["O", "2a", 0.2305, 0.7143, 0.7981], ["O", "2a", 0.3156, 0.1716, 0.7759], ["O", "2a", 0.4988, 0.7655, 0.5144]], "relaxed_in": "r²SCAN", "starting_structure": "a calculated one from the Materials Project"}, "values": {"largest_r_pm_per_V": 5.73, "largest_n3r_pm_per_V": 40.8, "largest_n3r_over_the_permittivity_along_the_field_pm_per_V": 1.31, "of_the_largest_r": {"light_polarised": "along b", "field": "along b", "electrons_part_pm_per_V": 0.7, "ions_part_pm_per_V": 5.03, "clamped_permittivity_along_the_field": 31.1, "vibrations_that_give_most": [{"frequency_cm-1": 103, "part_pm_per_V": 1.17, "kinetic_energy": "47% on Ba, 24% on O and 24% on Nd"}, {"frequency_cm-1": 62, "part_pm_per_V": 1.15, "kinetic_energy": "64% on Ba, 19% on Nd and 16% on O"}, {"frequency_cm-1": 89, "part_pm_per_V": 0.97, "kinetic_energy": "46% on Ba, 40% on O and 10% on Nd"}]}, "r_pm_per_V": {"r22": 5.73, "r61": -1.75, "r12": -1.68, "r43": -1.35, "r32": -1.2, "r52": -0.99, "r41": -0.58, "r63": 0.0}, "electrons_parts_pm_per_V": {"r22": 0.7, "r61": -0.38, "r12": -0.38, "r43": -0.32, "r32": -0.33, "r52": -0.13}, "ions_parts_pm_per_V": {"r22": 5.03, "r61": -1.37, "r12": -1.3, "r43": -1.03, "r32": -0.88, "r52": -0.86}, "refractive_indices_for_light_polarised": {"at θ = 37° from z and φ = 0° from x": 1.899, "along b": 1.923, "at θ = 53° from z and φ = 180° from x": 1.952}}, "ground_state": {"method": "r²SCAN", "program": "our DFT code", "energy_above_hull_meV_per_atom": 14, "magnetic_order_without_4f_moments": "none"}, "notes_on_the_results": {"notes": ["The electrons' response keeps r²SCAN's own gap, which is about 4.5 eV on its k-mesh, though a mesh can miss the band edges. The cell is clamped, as above its acoustic resonances, so the part that a piezoelectric strain adds is left out.", "The product n³r is largest for about the same light and field as r.", "The ratio of n³r to the clamped permittivity along the field is largest for about the same light and field as r."]}, "run_times": {"this_property": ["Our DFT code, r²SCAN DFPT Raman tensors and χ⁽²⁾ with their ground state (18 atoms, 18 k-points, 4×4×4 k-mesh for the field's response in a reduced basis): 13 min on 16 vCPUs (AMD EPYC).", "Our DFT code, r²SCAN DFPT Γ-point phonons, permittivity and Born charges with their ground state (18 atoms, 36 k-points, 96-point k-mesh for the field's response in a reduced basis): 11 min on 16 vCPUs (AMD EPYC).", "Together these used 6.3 vCPU-hours."]}}